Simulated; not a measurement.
{"formula": "Zr3Co8Ni", "space_group": "R3m", "property": "plasma frequency and Fermi velocity", "method": {"name": "r²SCAN", "program": "The DFT code and BoltzTraP2 26.3.1", "known_error": "In our tests on 28 metals, its plasma frequencies missed the measured ones by 13% in the median and were mostly too high, most of all in the magnets Fe and FeSn, at 1.7 and 2.6 times the measured."}, "notes": ["BoltzTraP2 interpolated the bands from 396 irreducible k-points. The sums over the Fermi surface are at 300 K, without spin–orbit coupling. The plasma frequency is Drude's, unscreened. All electrons are taken to have one mean free path λ, which isn't calculated. Correlations that make electrons heavier are left out.", "These are the figures of the magnetic order that is given, and can change much with that order.", "The remaining notes are on the crystal's structure and ground state.", "r²SCAN puts the magnetic metals Cr, Fe and Co too low in energy beside many of their compounds, so one that has been made can seem unstable, most of all where that element is among its competing phases.", "r²SCAN can give a metal moments that are too large, or that the real one lacks, and can choose the wrong order."], "values": {"plasma_frequency_eV": 2.21, "rms_fermi_velocity_1e5_m_per_s": 1.71, "resistivity_times_mean_free_path_1e-16_ohm_m2": 22.4, "lowest_plasma_frequency_eV": 1.72, "highest_plasma_frequency_eV": 2.42, "resistivity_times_mean_free_path_along_best_axis_1e-16_ohm_m2": 20.6, "resistivity_times_mean_free_path_along_worst_axis_1e-16_ohm_m2": 26.9, "spin_polarisation_of_current_percent": 66}, "structure": {"cell": {"a": 4.84, "c": 23.574}, "sites": [["Zr", "3a", 0, 0, 0], ["Zr", "3a", 0, 0, 0.1304], ["Zr", "3a", 0, 0, 0.5176], ["Co", "3a", 0, 0, 0.3197], ["Co", "3a", 0, 0, 0.8185], ["Co", "9b", 0.1673, 0.8327, 0.4011], ["Co", "9b", 0.1692, 0.8308, 0.9036], ["Ni", "3a", 0, 0, 0.6362]], "relaxed_in": "r²SCAN", "starting_structure": "a calculated one from the Alexandria database"}, "ground_state": {"method": "r²SCAN", "program": "dft", "energy_above_hull_meV_per_atom": 67, "magnetic_order": "ferromagnetic"}, "notes_on_the_results": {"notes": ["The plasma frequency is 2.42 eV in the ab plane and 1.72 along c, with a root mean square of 2.21.", "The resistivity times λ is 20.6 × 10⁻¹⁶ Ω m² in the ab plane and 26.9 along c, with a harmonic mean of 22.4.", "The mean plasma frequency is 2.02 eV for the majority spin and 0.91 eV for the minority spin, which add in squares. In these sums the two spins have 0.24 and 0.61 states per eV and atom, with root-mean-square velocities of 2.91 and 0.84 × 10⁵ m/s. With one relaxation time, the current's spin polarisation is 66%, in favour of the majority spin."]}, "run_times": {"this_property": ["r²SCAN single point with band energies, 6 runs (12 atoms, 784 k-points, spin-polarised): from 53 s (bands at 198 k-points) to 3.1 min (bands at 320 k-points) on 16 vCPUs (Intel Xeon), summing to 12 min.", "BoltzTraP2, band interpolation and Boltzmann transport, 3 runs (12 atoms, 21 bands): from 4 s (58 irreducible k-points) to 6 s (396 irreducible k-points) on 4 vCPUs (AMD EPYC), summing to 15 s.", "Together these used 3.2 vCPU-hours."]}}